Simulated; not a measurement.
{"formula": "Ba3Mn2PtO9", "space_group": "R-3m", "property": "dielectric response", "method": {"name": "r²SCAN+U (U = 1.7 eV on Mn) finite displacements for the vibrations and the Born charges, by forces and Berry phases, and HSE06 perturbation theory for the electronic permittivity, at 0 K, in its magnetic order", "program": "dft", "known_error": "In our tests of this method on magnetic insulators in which HSE06 gave a value, most of them with a U, the electronic permittivity was typically 5% from the measured one (12 crystals, whose mean errors reached 10%), and the static one typically 7% (15, many measured at room temperature, whose mean errors reached 21%)."}, "notes": ["Perturbation theory here doesn't take r²SCAN with spin, so the electronic permittivity is HSE06's, on the same structure.", "The indices and the reflectance, at normal incidence, hold well below the gap and above the vibrations, and the polarisability is by Clausius and Mossotti's relation. A single permittivity is a mean over directions, and the single index and the reflectance follow from the mean electronic permittivity. The principal indices are listed lowest first, and the birefringence is their spread.", "Tensors have x along a and y in the plane of a and b, and a Born tensor is that of the atom at its site's listed position, with a row for each direction of the field. An element's sites are numbered in the structure's order.", "The listed frequencies are harmonic, at Γ and transverse, with each degenerate set given once. Stability away from Γ wasn't calculated.", "The values leave out spin–orbit coupling.", "The remaining notes are on the crystal's structure and ground state.", "In our tests on oxides, the gap in r²SCAN with a U missed measured ones by 0.5 eV on average, and was about as often too wide as too narrow.", "With spin–orbit coupling a gap in r²SCAN+U is usually too narrow, so it needn't be nearer the real one than the gap without.", "r²SCAN+U can choose the wrong magnetic order, or give one to a crystal that really has none."], "structure": {"cell": {"a": 5.663, "c": 21.804}, "sites": [["Ba", "3a", 0, 0, 0], ["Ba", "6c", 0, 0, 0.2228], ["Mn", "6c", 0, 0, 0.3793], ["Pt", "3b", 0, 0, 0.5], ["O", "9e", 0.5, 0, 0], ["O", "18h", 0.1495, 0.8505, 0.5633]], "relaxed_in": "r²SCAN+U (U = 1.7 eV on Mn)", "starting_structure": "a guess, made by putting other elements into another crystal's structure, and relaxing or resizing it with learned potentials"}, "values": {"static_permittivity": 19.9, "electronic_permittivity": 5.26, "ionic_permittivity": 14.6, "refractive_index": 2.29, "principal_refractive_indices": [2.165, 2.165, 2.53], "birefringence": 0.365, "reflectance_below_the_gap": 0.154, "electronic_polarisability_Å3_per_formula_unit": 28.3, "static_permittivity_tensor": [[16.7, 0, 0], [0, 16.7, 0], [0, 0, 26.2]], "electronic_permittivity_tensor": [[4.69, 0, 0], [0, 4.69, 0], [0, 0, 6.4]], "born_charges_e": [{"site": "Ba1", "mean": 3.12, "tensor": [[3.32, 0, 0], [0, 3.32, 0], [0, 0, 2.71]]}, {"site": "Ba2", "mean": 2.89, "tensor": [[3.02, 0, 0], [0, 3.02, 0], [0, 0, 2.62]]}, {"site": "Mn", "mean": 4.81, "tensor": [[4.27, 0, 0], [0, 4.27, 0], [0, 0, 5.88]]}, {"site": "Pt", "mean": 2.45, "tensor": [[1.21, 0, 0], [0, 1.21, 0], [0, 0, 4.95]]}, {"site": "O1", "mean": -2.85, "tensor": [[-1.48, 0, 0], [0, -4.22, 1.61], [0, 2.13, -2.85]]}, {"site": "O2", "mean": -2.07, "tensor": [[-2.0, 0.43, 0.06], [0.43, -1.51, -0.03], [-0.24, 0.14, -2.69]]}], "infrared_active_frequencies_cm-1": [82, 83, 89, 118, 147, 254, 303, 334, 376, 384, 435, 437, 516, 571, 610, 690], "permittivity_that_each_adds": [3.14, 0.02, 0.61, 1.75, 3.12, 0.16, 0.08, 0.74, 1.19, 0.78, 0.04, 1.42, 1.32, 0.09, 0.04, 0.11], "other_optical_frequencies_cm-1": [91, 105, 208, 215, 251, 314, 340, 394, 441, 548, 580, 640], "highest_polar_longitudinal_frequency_cm-1": 737}, "ground_state": {"method": "r²SCAN+U", "program": "dft", "energy_above_hull_meV_per_atom": 7, "magnetic_order": "antiferromagnetic"}, "notes_on_the_results": {"notes": ["Of the 14.6 that the ions add to the mean permittivity, 3.14 comes from the vibration at 82 cm⁻¹ (kinetic energy 56% Ba, 21% Pt, 14% O and 10% Mn), 3.12 from that at 147 cm⁻¹ (50% Ba, 38% O and 11% Mn) and 1.75 from that at 118 cm⁻¹ (68% Ba and 25% Pt). The polar vibrations' mean frequency, weighted by what each adds and taken over inverse squares, is 131 cm⁻¹.", "The lowest optical vibration's kinetic energy is 56% Ba, 21% Pt, 14% O and 10% Mn, and the highest one's 96% O.", "The structure's symmetry forbids piezoelectricity.", "For comparison, the crystal was relaxed again and calculated wholly in PBEsol, with a U of 3.9 eV on Mn. Its volume there is 1.6% smaller. Its gap on the k-mesh is then 1.47 eV. That gives a mean electronic permittivity of 6.28 and a static one of 21.8, with the lowest vibration at 70 cm⁻¹. That relaxation, and any run in PBEsol with phonons or Berry phases, count in this record's times, but not in its values."]}, "run_times": {"this_property": ["r²SCAN+U finite-difference Γ-point phonons with their ground state (15 atoms, 108 k-points, spin-polarised): 4.7 min on 16 vCPUs (Intel Xeon).", "r²SCAN+U single point with Berry-phase polarisation (15 atoms, 5×5×5 k-mesh, spin-polarised): 39 s on 4 vCPUs (Intel Xeon).", "r²SCAN+U single point with Berry-phase polarisation, 12 runs (15 atoms, 5×5×5 k-mesh, spin-polarised): 12 to 52 s each on 16 vCPUs, summing to 5.2 min.", "HSE06 single point (15 atoms, 25 k-points, spin-polarised): 44 s on 16 vCPUs (Intel Xeon).", "HSE06 DFPT permittivity and Born charges with their ground state (15 atoms, 25 k-points, further k-points of its own for the field's response, spin-polarised): 3.8 min on 32 vCPUs (Intel Xeon).", "PBEsol+U single point, 2 runs (15 atoms, spin-polarised): 22 s (4×4×4 k-mesh) and 48 s (196 k-points) on 4 vCPUs (Intel Xeon).", "PBEsol+U relaxation (15 atoms, 4×4×4 k-mesh, spin-polarised, 5 steps): 27 s on 4 vCPUs (Intel Xeon).", "PBEsol+U single point with band energies (15 atoms, 196 k-points, bands at 52 k-points, spin-polarised): 28 s on 16 vCPUs (Intel Xeon).", "PBEsol+U single point with band energies, 2 runs (15 atoms, 196 k-points, spin-polarised): 42 s (bands at 29 k-points) and 44 s (bands at 30 k-points) on 4 vCPUs (Intel Xeon).", "PBEsol+U DFPT Γ-point phonons, permittivity and Born charges with their ground state (15 atoms, 108 k-points, further k-points of its own for the field's response, spin-polarised): 2.9 min on 16 vCPUs (Intel Xeon).", "Together these used 6.0 vCPU-hours."]}}